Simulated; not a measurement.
{"formula": "Cr5N6", "space_group": "P6_3/mcm", "property": "a calculation that gave no result", "of": {"calculation": "the vibrations' shifts with pressure"}, "method": {"name": "the vibrations' shifts with pressure, for the crystal as relaxed in r²SCAN", "program": "dft"}, "notes": ["The remaining notes are on the crystal's structure and ground state.", "r²SCAN can give a metal moments that are too large, or that the real one lacks, and can choose the wrong order."], "caution": "The crystal's structure or ground state is in some doubt; see the notes after the results.", "structure": {"cell": {"a": 4.691, "c": 10.062}, "sites": [["Cr", "4d", "1/3", "2/3", 0], ["Cr", "6g", 0.3268, 0, 0.25], ["N", "12k", 0.3452, 0, 0.6318]], "relaxed_in": "r²SCAN", "starting_structure": "a calculated one from the Open Quantum Materials Database"}, "ground_state": {"method": "r²SCAN", "program": "dft", "energy_above_hull_meV_per_atom": 211, "magnetic_order": "ferrimagnetic", "kind_of_order_is_decided_in_this_method": false}, "notes_on_the_results": {"notes": ["It was stopped before it finished.", "The remaining notes are on the crystal's structure and ground state.", "The ground state's bands, in r²SCAN, touch or overlap only slightly, and that functional can close a real gap."]}, "run_times": {"this_calculation": ["r²SCAN relaxation in a fixed cell, 6 runs (22 atoms, 540 k-points, spin-polarised): from 47 s (1 step) to 2.2 min (4 steps) on 16 vCPUs (AMD EPYC), summing to 10 min.", "r²SCAN finite-difference Γ-point phonons with their ground state, with its SCF unconverged (22 atoms, 540 k-points, spin-polarised): 90 min on 16 vCPUs (Intel Xeon).", "r²SCAN finite-difference Γ-point phonons with their ground state, unfinished (22 atoms, 540 k-points, spin-polarised): 5.0 h on 16 vCPUs (Intel Xeon).", "Together these used 107 vCPU-hours."]}}